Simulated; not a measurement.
{"formula": "Ge7Si25", "space_group": "P1", "property": "dielectric response", "method": {"name": "r²SCAN perturbation theory, at 0 K", "program": "dft", "known_error": "In our tests against measurements, in r²SCAN, electronic permittivities of main-group and closed-shell compounds were typically 4% too high (65 crystals), and static ones under 20 were 4% off (85, mostly measured at room temperature)."}, "notes": ["In our tests on crystals that have gaps under 1.5 eV and no Pb or Bi, the electronic permittivity was up to 40% off.", "The indices and the reflectance, at normal incidence, hold well below the gap and above the vibrations, and the polarisability is by Clausius and Mossotti's relation. A single permittivity is a mean over directions, and the single index and the reflectance follow from the mean electronic permittivity. The principal indices are listed lowest first, and the birefringence is their spread.", "Tensors have x along a and y in the plane of a and b, and a Born tensor is that of the atom at its site's listed position, with a row for each direction of the field. An element's sites are numbered in the structure's order.", "The listed frequencies are harmonic, at Γ and transverse, with each degenerate set given once. Stability away from Γ wasn't calculated.", "The static permittivity is for a cell that keeps its shape, so it leaves out any part from a piezoelectric strain."], "caution": "Some of these results are doubtful; see the notes after them.", "structure": {"cell": {"a": 6.721, "b": 6.722, "c": 15.523, "alpha": 90, "beta": 90, "gamma": 70.53}, "sites": [["Ge", "1a", 0, 0, 0], ["Ge", "1a", 0.0003, 0.5004, 0.1248], ["Ge", "1a", 0.3725, 0.873, 0.7513], ["Ge", "1a", 0.3789, 0.8723, 0.2521], ["Ge", "1a", 0.8712, 0.3775, 0.2544], ["Ge", "1a", 0.8729, 0.3722, 0.751], ["Ge", "1a", 0.9951, 0.9949, 0.2534], ["Si", "1a", -0.0001, 0.4999, 0.3804], ["Si", "1a", -0.0005, 0.4994, 0.625], ["Si", "1a", -0.0003, 0.4998, 0.8767], ["Si", "1a", 0.3733, 0.3736, 0.3782], ["Si", "1a", 0.373, 0.3732, 0.6259], ["Si", "1a", 0.3732, 0.3735, 0.8771], ["Si", "1a", 0.3729, 0.8734, 0.5022], ["Si", "1a", 0.3786, 0.8727, 0.0012], ["Si", "1a", 0.3792, 0.3729, 0.1258], ["Si", "1a", 0.4953, 0.4953, 0.2525], ["Si", "1a", 0.4949, 0.4948, 0.7514], ["Si", "1a", 0.5003, 0.0002, 0.1249], ["Si", "1a", 0.4998, -0.0002, 0.3795], ["Si", "1a", 0.4995, -0.0004, 0.625], ["Si", "1a", 0.4999, -0.0003, 0.8775], ["Si", "1a", 0.5, 0.4998, 0.0009], ["Si", "1a", 0.4995, 0.4995, 0.5021], ["Si", "1a", 0.8705, 0.8768, 0.1257], ["Si", "1a", 0.8716, 0.3773, 0.9991], ["Si", "1a", 0.8722, 0.8719, 0.3808], ["Si", "1a", 0.8722, 0.8718, 0.8747], ["Si", "1a", 0.8733, 0.3726, 0.5026], ["Si", "1a", 0.8728, 0.8726, 0.6259], ["Si", "1a", 0.9948, 0.9947, 0.7506], ["Si", "1a", 0.9995, 0.9994, 0.503]], "relaxed_in": "r²SCAN", "starting_structure": "a calculated one from the Open Quantum Materials Database"}, "values": {"static_permittivity": 12.3, "electronic_permittivity": 12.3, "ionic_permittivity": 0.01, "refractive_index": 3.51, "principal_refractive_indices": [3.505, 3.508, 3.511], "birefringence": 0.006, "reflectance_below_the_gap": 0.309, "electronic_polarisability_Å3_per_formula_unit": 125, "static_permittivity_tensor": [[12.3, 0, 0], [0, 12.3, 0], [0, 0, 12.3]], "electronic_permittivity_tensor": [[12.3, 0, 0], [0, 12.3, 0], [0, 0, 12.3]], "born_charges_e": [{"site": "Ge1", "mean": 0.0, "tensor": [[0.01, -0.01, 0], [-0.01, -0.02, -0.03], [0, 0.03, 0.01]]}, {"site": "Ge2", "mean": 0.04, "tensor": [[0.05, -0.01, -0.07], [0, -0.01, -0.06], [-0.03, -0.02, 0.09]]}, {"site": "Ge3", "mean": 0.02, "tensor": [[0.02, 0.03, 0.01], [0.01, 0.01, 0], [-0.02, 0.01, 0.04]]}, {"site": "Ge4", "mean": 0.07, "tensor": [[0.13, -0.03, -0.02], [0, 0.03, 0], [0.02, 0, 0.03]]}, {"site": "Ge5", "mean": 0.1, "tensor": [[0.05, 0.06, -0.07], [0.03, 0.15, -0.07], [-0.04, -0.03, 0.1]]}, {"site": "Ge6", "mean": 0.01, "tensor": [[0.01, 0.01, 0], [0.03, -0.01, 0.01], [0.01, -0.01, 0.03]]}, {"site": "Ge7", "mean": 0.08, "tensor": [[0.13, -0.05, 0], [-0.05, 0.14, 0.03], [0.01, -0.03, -0.03]]}, {"site": "Si1", "mean": -0.02, "tensor": [[-0.02, 0, 0.07], [0.01, -0.05, 0.1], [0.04, -0.02, 0]]}, {"site": "Si2", "mean": 0.03, "tensor": [[0.02, 0.02, -0.06], [0.01, 0.01, -0.04], [-0.01, -0.01, 0.06]]}, {"site": "Si3", "mean": -0.01, "tensor": [[-0.02, 0.01, 0.06], [0.01, -0.03, 0], [0, 0.05, 0.01]]}, {"site": "Si4", "mean": -0.03, "tensor": [[-0.05, -0.01, -0.06], [-0.02, -0.04, -0.03], [0.06, 0.02, -0.01]]}, {"site": "Si5", "mean": -0.04, "tensor": [[-0.05, -0.01, 0.04], [-0.02, -0.05, 0.03], [-0.04, -0.03, -0.02]]}, {"site": "Si6", "mean": -0.03, "tensor": [[-0.05, -0.01, -0.01], [-0.02, -0.03, -0.02], [0.01, 0.03, -0.01]]}, {"site": "Si7", "mean": -0.06, "tensor": [[-0.04, 0.02, -0.02], [0.01, -0.04, 0], [0.02, -0.01, -0.09]]}, {"site": "Si8", "mean": -0.02, "tensor": [[0.05, -0.02, 0.02], [-0.01, -0.02, 0], [-0.02, 0, -0.09]]}, {"site": "Si9", "mean": 0.0, "tensor": [[0.05, -0.06, 0.05], [-0.03, -0.01, 0.03], [-0.04, -0.02, -0.03]]}, {"site": "Si10", "mean": -0.01, "tensor": [[0.01, -0.03, 0.06], [-0.03, 0.04, -0.01], [-0.04, 0.01, -0.09]]}, {"site": "Si11", "mean": 0.07, "tensor": [[0.1, -0.03, -0.01], [-0.03, 0.11, 0], [0, 0, -0.01]]}, {"site": "Si12", "mean": -0.06, "tensor": [[-0.09, 0.03, -0.08], [0.02, -0.08, -0.04], [-0.02, -0.02, -0.01]]}, {"site": "Si13", "mean": 0.01, "tensor": [[-0.01, 0.02, 0.13], [0.01, 0, 0.04], [-0.03, 0.03, 0.05]]}, {"site": "Si14", "mean": 0.04, "tensor": [[0.03, 0.01, -0.06], [0.02, 0.02, -0.04], [-0.01, -0.01, 0.07]]}, {"site": "Si15", "mean": 0.01, "tensor": [[0, 0.01, 0.01], [0.01, 0, 0.05], [0.06, 0, 0.04]]}, {"site": "Si16", "mean": -0.06, "tensor": [[-0.08, 0.01, -0.05], [0.01, -0.07, 0.01], [0.04, -0.01, -0.03]]}, {"site": "Si17", "mean": 0.01, "tensor": [[0, -0.01, 0.01], [0, 0, 0], [-0.01, 0, 0.02]]}, {"site": "Si18", "mean": 0.05, "tensor": [[-0.02, 0.04, 0.05], [0.02, 0.08, 0.04], [-0.04, -0.04, 0.1]]}, {"site": "Si19", "mean": 0.0, "tensor": [[-0.02, 0.03, 0.06], [0.02, 0.06, 0.06], [0.05, 0.03, -0.04]]}, {"site": "Si20", "mean": -0.03, "tensor": [[-0.06, 0, -0.1], [0, -0.06, -0.09], [0, 0.02, 0.04]]}, {"site": "Si21", "mean": -0.03, "tensor": [[-0.05, -0.01, 0.02], [0, -0.05, 0.02], [0.08, 0.04, 0.01]]}, {"site": "Si22", "mean": -0.07, "tensor": [[-0.04, 0.01, 0], [0.02, -0.06, -0.02], [-0.02, 0.01, -0.1]]}, {"site": "Si23", "mean": -0.06, "tensor": [[-0.08, -0.01, 0.04], [-0.01, -0.07, 0.03], [-0.04, -0.03, -0.04]]}, {"site": "Si24", "mean": 0.03, "tensor": [[0.06, -0.03, 0], [-0.03, 0.08, 0], [-0.01, -0.01, -0.06]]}, {"site": "Si25", "mean": -0.03, "tensor": [[-0.04, 0, 0], [0, -0.03, 0], [0.01, 0, -0.04]]}], "infrared_active_frequencies_cm-1": [71, 84, 89, 92, 93, 99, 101, 108, 109, 120, 121, 130, 131, 135, 137, 140, 142, 146, 150, 153, 156, 166, 169, 176, 181, 183, 188, 194, 198, 203, 208, 212, 242, 245, 252, 264, 273, 276, 282, 295, 303, 307, 315, 323, 327, 331, 336, 347, 349, 353, 362, 365, 370, 377, 378, 384, 386, 390, 394, 397, 398, 402, 418, 420, 425, 427, 429, 432, 434, 437, 445, 449, 453, 455, 458, 462, 467, 470, 473, 474, 476, 477, 480, 480, 481, 482, 487, 488, 493, 495, 503, 504, 506], "permittivity_that_each_adds": [0.0, 0.0, 0.0, 0.0, 0.0, 0.0, 0.0, 0.0, 0.0, 0.0, 0.0, 0.0, 0.0, 0.0, 0.0, 0.0, 0.0, 0.0, 0.0, 0.0, 0.0, 0.0, 0.0, 0.0, 0.0, 0.0, 0.0, 0.0, 0.0, 0.0, 0.0, 0.0, 0.0, 0.0, 0.0, 0.0, 0.0, 0.0, 0.0, 0.0, 0.0, 0.0, 0.0, 0.0, 0.0, 0.0, 0.0, 0.0, 0.0, 0.0, 0.0, 0.0, 0.0, 0.0, 0.0, 0.0, 0.0, 0.0, 0.0, 0.0, 0.0, 0.0, 0.0, 0.0, 0.0, 0.0, 0.0, 0.0, 0.0, 0.0, 0.0, 0.0, 0.0, 0.0, 0.0, 0.0, 0.0, 0.0, 0.0, 0.0, 0.0, 0.0, 0.0, 0.0, 0.0, 0.0, 0.0, 0.0, 0.0, 0.0, 0.0, 0.0, 0.0], "other_optical_frequencies_cm-1": [], "highest_polar_longitudinal_frequency_cm-1": 506}, "ground_state": {"method": "r²SCAN", "program": "dft", "energy_above_hull_meV_per_atom": 6, "magnetic_order": "none"}, "notes_on_the_results": {"notes": ["The k-mesh may be coarse for the vibrations. It wasn't refined further, since a small error in their forces would change the static permittivity by under 4%.", "The least direct gap is only 0.84 eV in r²SCAN, whose gaps are usually too narrow, so the electronic permittivity and the figures that grow with it may be too large. In our tests r²SCAN's ε∞ was 7% above measurement in GaAs, but 29% in Cu₂O, whose band edge has d states.", "The lowest optical vibration's kinetic energy is 69% Ge and 31% Si, and the highest one's 100% Si.", "The remaining notes are on the crystal's structure and ground state.", "At its size, the gap in r²SCAN is typically 20 to 40% too narrow, by our tests, and can be under half the real one."]}, "run_times": {"this_property": ["r²SCAN DFPT Γ-point phonons, permittivity and Born charges with their ground state (32 atoms, 32 k-points, 147-point k-mesh for the density and further k-points of its own for the field's response): 22 min on 16 vCPUs (AMD EPYC)."]}}